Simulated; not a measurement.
{"material": "amorphous SiO₂/largely crystalline HfO₂ with an oxide layer of 50% B and 50% Ra", "family": "dipole layers between amorphous silica and largely crystalline hafnia", "design": {"dopant": "Ra", "codopant": "B", "share": 50}, "added_cations_1e14_per_cm2": {"B": 3.63, "Ra": 3.63}, "method": "Learned potentials made this structure. NEP89 quenched the two films, and PET-MAD relaxed them, and then, with every mass set to 25 u, melted the middle of the stack at 5000 K, held it at 3200 K for 4.5 ps, cooled it to 1400 K in 9 ps and then to 100 K, and relaxed it. r²SCAN at 500 eV (PAW, Γ point, dipole correction) then relaxed it for up to 12 steps, towards 0.12 eV/Å. Atoms tagged 0 stayed where the potentials put them, and those tagged 2 moved as one body. The undoped stacks' and crystalline oxides' values were calculated beforehand in the DFT code, with the same PAW files. A threshold shift is the vacuum step of a blank, which is the same stack with a layer of HfO₂, less this stack's.", "check_against_measurements": "This method missed its check: for six elements, differences between mean shifts were 0.32 V off, where 0.25 was allowed and predicting no change gives 0.44. That supports a large change's direction, and not its size. The other quantities are unchecked. No measured shift was compared for B. No measured shift was compared for Ra.", "limits": "There is no silicon channel, gate metal or fixed charge, and the layer was put at the interface by hand. The potentials have no explicit long-range electrostatics. PET-MAD's energies favour large dipoles more than r²SCAN's do, so it probably exaggerates differences between layers. The slab's free faces can set its gap. The melt's height is fixed by an assumed volume for each oxide, which the added thickness mostly repeats.", "note": "This is one small glass. Its step scatters from glass to glass by 0.6 to 1.2 V, depending on the layer, so only the mean of many is a prediction. A state's shares are as the DFT code divides it among the atoms, and another division would give other shares.", "zero_of_the_shifts": "The blank only adds HfO₂ to HfO₂, which should shift nothing, yet its vacuum step lies 0.26 ± 0.05 V from that of the stack with no layer, for an unknown cause. So the zero of these shifts is unsure by about that much, and those from the blank were mostly more negative than the measured ones.", "threshold_shift_of_all_cells_V": {"mean": -0.933, "standard_error": 0.08, "cells": 128, "mean_from_the_stack_with_no_layer": -0.669}, "r2SCAN": {"vacuum_step_hafnia_less_silica_eV": -0.641, "slab_gap_eV": 3.552, "highest_filled_state_shares": {"O": 0.94, "Si": 0.0, "Hf": 0.06, "B": 0.0, "Ra": 0.0}, "lowest_empty_state_shares": {"O": 0.47, "Si": 0.0, "Hf": 0.53, "B": 0.0, "Ra": 0.0}, "threshold_shift_V": -0.126, "largest_force_left_eV_per_angstrom": 1.474, "dopants": {"B": {"effective_coordination_number": 3.19, "oxygen_bond_angstrom": 1.399, "share_of_its_oxygens_on_Si": 0.25, "share_of_its_oxygens_on_Hf": 0.58}, "Ra": {"effective_coordination_number": 6.56, "oxygen_bond_angstrom": 2.804, "share_of_its_oxygens_on_Si": 0.08, "share_of_its_oxygens_on_Hf": 0.83}}, "Si_O_Si_bridges": 46, "oxygens_on_one_Si": 4, "O_O_bonds": 0}, "structure_from_the_learned_potentials": {"cell_angstrom": [10.5, 10.5, 30.0], "elements": "O Si Si O O Si Si O O Si O O O O O O Si Si O O O O O Si O O O O O Si O O Si Si Si O O O O O Si O Si O O Si O Si O O O O O O Si Si Si O Si O Si O O O O O Si Si Si O O O O O Hf O O O O O Hf O Hf O Hf O O O O Hf O O O O O Hf O Hf Hf O Hf O O Hf Hf O O O O Hf O O Hf O O Hf Hf O Hf Hf O Hf Hf O O O Hf O O O O Hf O Hf O O Hf Hf O O O O O O B Ra O O O O B O O B Ra O Ra O B O O Ra", "tags": "100010010110110111110011000011111010011100101100100110011100101100100111222212212121221211222221122221211212112212211212111111212112211222111111111111111111111111", "positions_angstrom": [[1.284, 3.547, 10.943], [0.858, 0.258, 6.841], [0.683, 7.931, 6.494], [0.767, 7.976, 8.124], [5.871, 0.971, 15.079], [5.648, 7.048, 6.748], [1.409, 3.101, 6.906], [4.315, 6.169, 12.588], [6.904, 7.275, 5.696], [2.798, 1.148, 12.33], [10.091, 9.515, 12.979], [8.52, 2.298, 8.369], [3.923, 0.818, 13.495], [5.918, 0.456, 12.194], [2.857, 6.079, 8.213], [2.157, 10.172, 12.232], [2.688, 6.114, 12.404], [5.465, 0.223, 13.714], [9.167, 7.588, 11.473], [2.111, 8.654, 10.158], [10.346, 3.455, 6.648], [1.143, 9.414, 5.96], [1.812, 2.201, 13.083], [9.413, 9.179, 11.548], [4.306, 6.373, 6.092], [8.108, 4.556, 7.147], [7.948, 8.412, 7.78], [8.141, 2.042, 5.896], [8.144, 10.132, 11.455], [7.705, 2.639, 9.713], [8.163, 5.222, 12.015], [2.358, 5.974, 10.818], [5.053, 7.131, 11.471], [8.178, 8.204, 6.16], [6.74, 0.095, 10.874], [1.36, 10.481, 8.364], [1.685, 6.778, 5.966], [3.048, 1.698, 10.793], [6.291, 9.465, 9.781], [2.114, 7.615, 12.736], [8.206, 0.493, 6.449], [6.148, 6.028, 7.896], [8.7, 3.744, 12.325], [6.993, 0.261, 7.544], [2.053, 4.862, 13.195], [2.649, 8.753, 11.661], [1.627, 2.932, 8.494], [8.802, 3.104, 6.972], [10.22, 9.577, 10.21], [5.395, 8.51, 7.477], [6.852, 3.969, 9.398], [8.698, 2.86, 10.976], [4.755, 6.447, 10.031], [9.749, 0.4, 6.964], [2.838, 5.842, 6.619], [2.408, 2.973, 9.928], [8.025, 6.523, 11.094], [6.642, 7.241, 11.583], [6.639, 9.308, 8.213], [1.596, 1.596, 6.273], [1.202, 3.615, 12.555], [2.412, 4.269, 6.334], [4.271, 8.565, 11.595], [6.695, 1.462, 10.046], [9.667, 7.594, 5.97], [8.064, 9.692, 5.455], [3.423, 5.627, 9.638], [0.899, 9.18, 9.215], [7.376, 5.182, 8.465], [8.188, 6.132, 9.522], [10.182, 3.874, 12.937], [3.635, 4.014, 9.701], [4.623, 6.634, 22.734], [4.293, 8.383, 24.545], [3.144, 10.134, 24.119], [7.102, 4.884, 24.499], [6.072, 4.985, 20.94], [9.546, 8.387, 24.542], [7.144, 10.137, 22.539], [1.776, 2.86, 19.334], [0.48, 1.384, 23.012], [0.728, 0.14, 17.77], [5.737, 4.883, 23.02], [0.77, 8.478, 20.899], [3.147, 3.134, 24.116], [1.849, 4.889, 24.495], [10.128, 3.007, 17.996], [7.15, 6.628, 22.537], [7.756, 3.1, 13.468], [7.601, 10.379, 20.475], [4.62, 3.134, 22.726], [4.619, 10.137, 22.734], [9.872, 6.638, 22.729], [1.848, 1.384, 24.485], [9.545, 4.889, 24.545], [4.688, 10.342, 19.052], [6.996, 6.533, 18.549], [8.4, 6.634, 24.122], [5.735, 1.386, 23.024], [9.543, 1.38, 24.54], [8.399, 3.135, 24.127], [4.356, 9.25, 17.536], [1.895, 3.138, 22.533], [2.864, 3.69, 20.715], [1.839, 3.657, 17.533], [7.15, 3.135, 22.541], [2.944, 5.485, 20.14], [9.871, 3.138, 22.737], [0.408, 1.398, 20.903], [10.183, 1.47, 16.485], [9.865, 10.134, 22.724], [7.104, 8.384, 24.491], [6.686, 3.145, 20.327], [1.895, 10.131, 22.532], [1.899, 6.634, 22.532], [9.984, 3.058, 20.006], [1.007, 6.418, 19.671], [4.289, 1.389, 24.545], [7.757, 6.436, 20.348], [3.147, 6.633, 24.12], [6.209, 3.197, 18.251], [6.513, 1.642, 16.837], [2.938, 8.68, 20.934], [7.498, 8.38, 20.619], [0.557, 4.691, 20.871], [1.547, 2.3, 16.156], [0.486, 4.888, 23.018], [4.495, 3.014, 19.8], [1.852, 8.386, 24.489], [8.352, 1.873, 20.297], [1.119, 5.514, 17.846], [8.398, 10.133, 24.121], [7.101, 1.388, 24.5], [0.68, 10.302, 19.725], [2.809, 10.411, 19.991], [4.292, 4.88, 24.54], [0.484, 8.388, 23.014], [5.733, 8.385, 23.02], [8.399, 4.362, 19.936], [5.931, 1.224, 20.921], [9.293, 9.982, 19.536], [9.571, 6.743, 19.395], [6.662, 10.469, 18.656], [4.557, 1.558, 17.816], [9.468, 9.785, 14.183], [8.583, 5.117, 17.022], [2.406, 7.844, 19.21], [3.837, 3.856, 17.62], [4.837, 8.722, 20.45], [7.129, 3.248, 15.755], [8.092, 3.023, 14.801], [7.106, 7.615, 15.406], [10.22, 10.349, 15.174], [6.993, 8.668, 14.621], [4.534, 6.573, 18.078], [5.764, 9.152, 14.097], [2.68, 10.239, 15.863], [9.366, 2.843, 15.221], [4.693, 2.953, 18.353], [8.306, 0.93, 16.949], [8.126, 9.506, 14.364], [8.406, 8.766, 17.409]]}, "structure_after_r2SCAN": {"cell_angstrom": [10.5, 10.5, 30.0], "elements": "O Si Si O O Si Si O O Si O O O O O O Si Si O O O O O Si O O O O O Si O O Si Si Si O O O O O Si O Si O O Si O Si O O O O O O Si Si Si O Si O Si O O O O O Si Si Si O O O O O Hf O O O O O Hf O Hf O Hf O O O O Hf O O O O O Hf O Hf Hf O Hf O O Hf Hf O O O O Hf O O Hf O O Hf Hf O Hf Hf O Hf Hf O O O Hf O O O O Hf O Hf O O Hf Hf O O O O O O B Ra O O O O B O O B Ra O Ra O B O O Ra", "tags": "100010010110110111110011000011111010011100101100100110011100101100100111222212212121221211222221122221211212112212211212111111212112211222111111111111111111111111", "positions_angstrom": [[1.207, 3.484, 10.947], [0.858, 0.258, 6.841], [0.683, 7.931, 6.494], [0.767, 7.976, 8.124], [5.6, 0.929, 15.132], [5.648, 7.048, 6.748], [1.409, 3.101, 6.906], [4.123, 6.088, 12.598], [6.904, 7.275, 5.696], [2.729, 1.09, 12.246], [9.956, 9.674, 13.013], [8.52, 2.298, 8.369], [3.845, 0.752, 13.366], [5.956, 0.405, 12.244], [2.857, 6.079, 8.213], [2.042, 10.138, 12.148], [2.5, 6.07, 12.358], [5.346, 0.18, 13.732], [8.968, 7.733, 11.51], [2.15, 8.632, 10.097], [10.346, 3.455, 6.648], [1.143, 9.414, 5.96], [1.815, 2.16, 13.063], [9.346, 9.291, 11.561], [4.306, 6.373, 6.092], [8.108, 4.556, 7.147], [7.948, 8.412, 7.78], [8.141, 2.042, 5.896], [8.217, 10.39, 11.285], [7.649, 2.613, 9.693], [8.416, 5.243, 11.987], [2.23, 5.934, 10.763], [4.957, 7.04, 11.539], [8.178, 8.204, 6.16], [6.7, 0.147, 10.864], [1.36, 10.481, 8.364], [1.685, 6.778, 5.966], [2.996, 1.655, 10.732], [6.314, 9.459, 9.791], [1.959, 7.584, 12.658], [8.206, 0.493, 6.449], [6.148, 6.028, 7.896], [8.611, 3.694, 12.301], [6.993, 0.261, 7.544], [1.794, 4.858, 13.148], [2.589, 8.714, 11.634], [1.627, 2.932, 8.494], [8.802, 3.104, 6.972], [10.27, 9.537, 10.261], [5.395, 8.51, 7.477], [6.852, 3.969, 9.398], [8.633, 2.818, 10.945], [4.685, 6.416, 10.068], [9.749, 0.4, 6.964], [2.838, 5.842, 6.619], [2.361, 2.96, 9.938], [7.994, 6.518, 11.135], [6.545, 7.03, 11.69], [6.639, 9.308, 8.213], [1.596, 1.596, 6.273], [1.07, 3.515, 12.561], [2.412, 4.269, 6.334], [4.209, 8.497, 11.647], [6.554, 1.498, 10.007], [9.667, 7.594, 5.97], [8.064, 9.692, 5.455], [3.363, 5.608, 9.65], [0.899, 9.18, 9.215], [7.376, 5.182, 8.465], [8.139, 6.155, 9.545], [10.05, 3.497, 12.965], [3.59, 4.001, 9.74], [4.101, 7.482, 22.507], [3.771, 9.232, 24.318], [2.623, 10.982, 23.892], [6.58, 5.732, 24.271], [5.476, 5.777, 20.727], [9.024, 9.235, 24.315], [6.623, 10.986, 22.312], [1.274, 3.807, 19.236], [-0.041, 2.233, 22.785], [0.255, 0.93, 17.676], [5.216, 5.732, 22.793], [0.262, 9.084, 20.661], [2.626, 3.982, 23.889], [1.328, 5.738, 24.268], [9.644, 3.621, 17.857], [6.629, 7.476, 22.31], [7.403, 3.221, 13.25], [7.109, 11.166, 20.25], [4.099, 3.982, 22.498], [4.097, 10.985, 22.507], [9.35, 7.486, 22.502], [1.326, 2.233, 24.258], [9.024, 5.738, 24.318], [4.066, 10.839, 18.955], [6.171, 7.255, 18.301], [7.879, 7.483, 23.895], [5.214, 2.235, 22.796], [9.022, 2.228, 24.313], [7.877, 3.984, 23.9], [3.816, 9.902, 17.334], [1.373, 3.986, 22.305], [2.355, 4.718, 20.53], [1.224, 4.259, 17.294], [6.629, 3.983, 22.313], [2.416, 6.626, 20.047], [9.349, 3.987, 22.509], [-0.09, 2.198, 20.679], [9.603, 2.08, 16.369], [9.343, 10.983, 22.497], [6.582, 9.232, 24.263], [6.119, 3.927, 20.092], [1.373, 10.98, 22.304], [1.378, 7.482, 22.305], [9.439, 3.826, 19.838], [0.173, 7.094, 19.155], [3.768, 2.237, 24.317], [6.981, 7.213, 20.042], [2.626, 7.482, 23.893], [5.621, 3.81, 18.024], [5.902, 2.091, 16.754], [2.34, 8.606, 20.427], [6.894, 9.173, 20.374], [0.015, 5.569, 20.61], [0.907, 2.985, 15.85], [-0.036, 5.737, 22.79], [3.898, 3.905, 19.597], [1.33, 9.235, 24.262], [7.816, 2.667, 20.098], [0.489, 6.084, 17.447], [7.877, 10.982, 23.894], [6.58, 2.237, 24.272], [0.238, 10.999, 19.634], [2.248, 10.683, 19.8], [3.77, 5.728, 24.312], [-0.037, 9.236, 22.787], [5.212, 9.234, 22.793], [7.825, 5.154, 19.711], [5.389, 2.058, 20.705], [8.814, 10.702, 19.406], [8.814, 7.53, 18.96], [6.057, 11.164, 18.511], [3.914, 2.175, 17.767], [9.185, 10.116, 14.096], [7.777, 5.579, 16.81], [1.554, 8.442, 18.555], [3.232, 4.461, 17.356], [4.234, 9.139, 20.182], [6.344, 3.531, 15.383], [7.459, 3.391, 14.62], [7.165, 7.652, 15.178], [9.725, 10.931, 15.032], [6.899, 8.709, 14.451], [3.803, 7.239, 17.374], [5.595, 9.092, 14.064], [2.172, 11.095, 15.731], [8.684, 3.494, 15.171], [4.089, 3.604, 18.163], [7.762, 1.615, 16.899], [7.866, 9.709, 14.186], [7.786, 9.4, 17.304]]}, "run_times": ["melt and quench of 2 cells with the learned potential PET-MAD, 64 runs (162 atoms): 3,363 to 5,382 s each on 4 vCPUs (AMD EPYC).", "r²SCAN relaxation, 128 runs (162 atoms): 277 to 1,927 s each on 16 vCPUs (AMD EPYC, Intel Xeon).", "HSE06 single point, 4 runs (162 atoms): 402 to 919 s each on 16 vCPUs (AMD EPYC, Intel Xeon)."]}